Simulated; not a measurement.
{"step": "N(CH3)2* + H2O2* → HN(CH3)2* + OOH*", "face": "W(110)", "about": "Part of a network of reactions for the thermal atomic layer deposition of W on itself. The slab was cut from the crystal at rev-vdW-DF2's lattice (a = 3.172 Å), and is 6.7 Å thick, with its lowest 50% of atoms held. In rev-vdW-DF2's tests of this slab with Cl, CO and an adatom, a finer k-mesh than the energies' moved an energy of adsorption by up to 0.04 eV (2.1%), a wider cell (where the site was the same) by 0.010 eV (0.5%), and more held layers by 0.02 eV (0.8%), where the percentages are of those energies' mean size.", "method": "Plane-wave PAW DFT in our DFT code. rev-vdW-DF2 made the structures and vibrations, from starts that learned potentials proposed, and r²SCAN+rVV10, optB88-vdW and RPBE are single points on those structures. optB88-vdW is close kin to rev-vdW-DF2, so their agreement shows little, and RPBE has no dispersion, so it binds large fragments too weakly. A star marks what is adsorbed. Each fragment is alone in its cell on a clean face, where a film that grows is crowded and rough. Energies are electronic, with no zero-point energy unless they say so. The slab is W64, with its lowest 32 atoms held, in a cell of 1.14 nm² by 25 Å, with a dipole correction. Its k-mesh is 3×3 for structures and 3×3 for energies, which are extrapolated from a Gaussian smearing of 0.2 eV. Each energy had a search for lower electronic states. rev-vdW-DF2's also tested for a magnet, and the other methods have spin only where it found one. Wavenumbers are with the slab held still, so by the reduced mass the stretch of a bond to one of its atoms is too low, by up to about half where that atom is much the lighter. Reactants and products are each at their lowest found, and apart, from runs that aren't among those timed here. Atoms count as bonded within 1.22 times the sum of their covalent radii plus 0.1 Å, and hollows of different stacking aren't told apart.", "search": "The learned potential PET-MAD began 36 scans and 80 guesses with the bonds half made, and refined the lowest. Another learned potential climbed from 32 copies of the lowest tops. DFT tried 2 of the lowest paths, and a lower one may exist. Moves between sites and conformers are taken to be faster than the step. One calculator jumped between all these structures, which is the likely cause of any warning on its trajectory's energy.", "known_errors": ["Against 15 barriers of small molecules on Ru, Rh, Ir and NiAl, derived from measurements (three are those of functionals that match molecular beams, one of them RPBE), the mean absolute error was 0.41 eV (46% of the mean size) in rev-vdW-DF2, 0.50 (55%) in r²SCAN+rVV10, 0.35 (39%) in optB88-vdW and 0.16 (18%) in RPBE. On average rev-vdW-DF2 put the 7 from the gas 0.56 eV (77%) too low, the 5 splittings on the surface 0.29 eV (31%) too low and the 3 recombinations 0.28 eV (22%) too high. In rev-vdW-DF2, 29 differences between them of over 0.2 eV (0.87 on average) were 58% off, and 86% had the right sign. So rev-vdW-DF2 missed our pass mark (0.2 eV and 25%, with differences under 50% off and 85% right in sign). RPBE met it. Trends between faces are barely tested. No measured case had a halogen, a precursor or a large ligand, or was on Mo or a silicide.", "A random 162 steps were searched again on PET-MAD alone, about three times as hard and from another seed. In rev-vdW-DF2 its top was over 0.1 eV lower (about 14% of a typical barrier) in 24, and that much higher in 11. Only 10 of the lower ones were converged saddles that lead to the products, and those were at most 0.5 eV lower.", "As a test of the program alone, VASP made r²SCAN+rVV10 single points on the same structures for 1099 steps of smaller fragments without spin. Its barriers differed from our DFT code's by a mean 0.004 eV (0.6% of their mean size), and by at most 0.03."], "outcome": "On the lowest proposed path DFT couldn't converge this step's saddle, so the barrier is only an estimate, which may be too high or too low. The top is no stationary point: DFT relaxed it with its reacting coordinates held where PET-MAD's path was highest, and with springs on any other bond within the adsorbate that was about to part. ", "in_rev-vdW-DF2": {"apart": {"N(CH3)2*": "N to 2 W", "HN(CH3)2*": "N to 1 W", "OOH*": "O to 1 W"}, "at_the_top": {"bonds_to_the_slab_Å": {"N5–W(s)": [2.28, 2.28], "O12–W(s)": [2.23]}, "own_bonds_Å": {"C1–N5": 1.49, "N5–C6": 1.49, "O10–O12": 1.51}, "bader_charge_e": -0.68, "bader_charges_e": {"C1": 0.29, "N5": -1.13, "C6": 0.28, "O10": -0.58, "O12": -0.69}, "work_function_eV": {"clean": 5.02, "with_it": 4.34}, "d_band_centre_of_the_bonded_atoms_when_clean_eV": 0.0, "largest_move_of_a_slab_atom_Å": 0.1, "wavenumbers_cm-1": "53 62 84 96 155 169 205 214 251 269 280 335 361 447 466 490 714 861 974 1051 1072 1106 1111 1147 1337 1375 1384 1416 1418 1443 1452 2732 2856 2915 2918 2938 2953 2983 3482", "structure_Å": "C1 0.00 0.00 2.85; H2 1.03 -0.18 3.19; H3 -0.37 -0.93 2.37; H4 -0.64 0.19 3.73; N5 -0.07 1.14 1.90; C6 0.37 2.33 2.68; H7 0.18 3.29 2.14; H8 -0.20 2.44 3.62; H9 1.45 2.27 2.92; O10 -2.54 2.14 2.92; H11 -1.76 1.69 2.45; O12 -2.38 3.51 2.31; H13 -3.26 3.91 2.54; W(s) -1.41 1.02 0.06; W(s) 1.29 0.96 0.08; W(s) -2.36 3.60 0.08"}}, "notes": ["H2O2* has no energy, as it relaxed to 2 OH*."], "run_times": ["a search for a fragment's poses with the learned potential PET-MAD (73 atoms): 294 s on 16 vCPUs (AMD EPYC).", "a search for a step's saddles with the learned potential PET-MAD (77 atoms): 1,409 s on 16 vCPUs (AMD EPYC).", "rev-vdW-DF2 search for a saddle and its ends in our DFT code, with the learned potential PET-MAD choosing the steps, 2 runs (77 atoms): 317 to 2,977 s each on 16 vCPUs (AMD EPYC).", "rev-vdW-DF2 relaxation of a slab in our DFT code (64 atoms): 78 s on 16 vCPUs (Intel Xeon).", "rev-vdW-DF2 single point on a slab in our DFT code, with a search for lower electronic states, 3 runs (64 to 77 atoms): 122 to 322 s each on 16 vCPUs (AMD EPYC, Intel Xeon).", "r²SCAN+rVV10 single point on a slab in our DFT code, with a search for lower electronic states, 2 runs (64 to 77 atoms): 151 to 274 s each on 16 vCPUs (AMD EPYC, Intel Xeon).", "optB88-vdW single point on a slab in our DFT code, with a search for lower electronic states, 2 runs (64 to 77 atoms): 45 to 88 s each on 16 vCPUs (AMD EPYC).", "RPBE single point on a slab in our DFT code, with a search for lower electronic states, 2 runs (64 to 77 atoms): 29 to 66 s each on 16 vCPUs (AMD EPYC).", "searches for saddles and their ends with a learned potential, and not DFT (77 atoms): 51 s on one shared H100.", "rev-vdW-DF2 force constants of an adsorbate by finite differences in our DFT code, 3 runs (77 atoms): 633 to 2,626 s each on 16 vCPUs (AMD EPYC, Intel Xeon)."]}